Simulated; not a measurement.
{"formula": "C4H2ClF6N3O", "space_group": "P-1", "property": "spin–orbit splittings at the band edges", "method": {"name": "r²SCAN with spin–orbit coupling", "program": "dft", "known_error": "In our tests on 11 semiconductors with no atom heavier than tellurium, r²SCAN's split-off energies were typically 5% under the measured ones (in Carrier and Wei, arXiv:cond-mat/0403409), while its gaps are usually too narrow, and its spin splittings have had only one test against measurement (Sakano et al., arXiv:1205.3005)."}, "notes": ["The bands, and so the gap, were made self-consistent with spin–orbit coupling, with no atom moved.", "The crystal has an inversion, which with time reversal keeps every level twofold, so no band's spins are split.", "Coordinates of k are in the reciprocal axes of the conventional cell.", "The remaining notes are on the crystal's structure and ground state.", "In a crystal of molecules, the gap in r²SCAN+rVV10 was typically 35 to 45% narrower than by G₀W₀ in our tests."], "caution": "The crystal's structure or ground state is in some doubt; see the notes after the results.", "values": {"r²SCAN_gap_without_the_coupling_eV": 3.47, "r²SCAN_gap_with_the_coupling_eV": 3.47, "valence_top_at": "zone-boundary point k = (0.5, 0, 0)", "conduction_bottom_at": "zone-boundary point k = (0.5, 0, 0)", "valence_spin_splitting_meV": 0, "valence_spin_splitting_coefficient_α_eV_Å": 0, "conduction_spin_splitting_meV": 0, "conduction_spin_splitting_coefficient_α_eV_Å": 0}, "structure": {"cell": {"a": 4.798, "b": 6.788, "c": 12.941, "alpha": 76.82, "beta": 78.3, "gamma": 83.53}, "sites": [["C", "2i", 0.1541, 0.1558, 0.0777], ["C", "2i", 0.2939, 0.202, 0.163], ["C", "2i", 0.3253, 0.0582, 0.6378], ["C", "2i", 0.3536, 0.2761, 0.6415], ["H", "2i", 0.0377, 0.8241, 0.5264], ["H", "2i", 0.4316, 0.7595, 0.7001], ["O", "2i", 0.1572, 0.8216, 0.5806], ["N", "2i", 0.1726, 0.0274, 0.573], ["N", "2i", 0.4042, 0.0553, 0.2254], ["N", "2i", 0.4552, 0.9049, 0.7036], ["Cl", "2i", 0.3099, 0.4547, 0.1606], ["F", "2i", 0.0906, 0.7291, 0.9304], ["F", "2i", 0.0957, 0.9617, 0.1005], ["F", "2i", 0.2275, 0.4015, 0.5664], ["F", "2i", 0.2301, 0.316, 0.7378], ["F", "2i", 0.3239, 0.195, 0.9804], ["F", "2i", 0.3729, 0.6803, 0.376]], "relaxed_in": "r²SCAN+rVV10", "starting_structure": "a measured one from the Crystallography Open Database"}, "ground_state": {"method": "r²SCAN+rVV10", "program": "dft", "energy_above_hull_meV_per_atom": 298, "magnetic_order": "none"}, "notes_on_the_results": {"notes": ["Without the coupling, neither edge is a threefold level that lies clear of the other bands, so no split-off energy is given.", "The remaining notes are on the crystal's structure and ground state.", "The crystal's relaxation moved far from the starting structure.", "Its volume ends 11% smaller and its cell's a ends 7% shorter than in the measured structure from which it began. The calculation leaves out thermal and zero-point expansion."]}, "run_times": {"this_property": ["r²SCAN single point, 2 runs (34 atoms): 7 s (30 k-points) and 17 s (120 k-points) on 16 vCPUs (AMD EPYC).", "r²SCAN single point with band energies, 3 runs (34 atoms, 30 k-points): from 8 s (bands at 30 k-points) to 16 s (bands at 62 k-points) on 16 vCPUs (AMD EPYC), summing to 36 s.", "r²SCAN+SOC single point with band energies (34 atoms, 30 k-points, with a search for the band edges over many further k-points): 24 s on 16 vCPUs (AMD EPYC).", "Together these used 22 vCPU-minutes."]}}